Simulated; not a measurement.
{"formula": "La3YTe6", "space_group": "P2_1/c", "property": "relaxed structure and formation energy", "method": {"name": "r²SCAN+rVV10", "program": "dft"}, "notes": ["A learned potential took the relaxation's first steps, and DFT finished it. No distortion of lower symmetry was looked for, except any that an order of spins or orbitals brings, so the crystal may be unstable against one.", "The values with spin–orbit coupling rest on a further run, with no atom moved. All the others leave it out.", "The hull is built from a list of measured and predicted phases of these elements, in the same method. Most of those were relaxed by a learned potential and then loosely by DFT, which in a few left the potential's cell as it was.", "In our tests the cohesive energies of 22 transition metals missed by 0.4 eV per atom on average, and a compound carries its elements' errors in proportion.", "A label such as La1 counts that element's sites, in the structure's order.", "The formation energy is relative to double hcp La, hcp Y (ferromagnetic in r²SCAN+rVV10, unlike the real metal; the moments lower that metal by about 40 meV per Y atom) and trigonal Te.", "The gap in r²SCAN+rVV10 is typically 20 to 30% too narrow, by our tests.", "With spin–orbit coupling a gap in r²SCAN+rVV10 is usually too narrow, so it needn't be nearer the real one than the gap without."], "caution": "Some of these results are doubtful; see the notes after them.", "values": {"formation_energy_eV_per_atom": -1.767, "energy_above_hull_meV_per_atom": 70, "cohesive_energy_eV_per_atom": 4.97, "band_gap_eV": 1.41, "gap_is_direct": false, "least_direct_gap_eV": 1.59, "density_g_per_cm3": 5.9, "volume_Å3_per_atom": 35.8, "magnetic_order": "none", "formation_energy_with_spin_orbit_eV_per_atom": -1.76, "band_gap_with_spin_orbit_eV": 1.21, "least_direct_gap_with_spin_orbit_eV": 1.39, "dimensions_of_bonding": 3, "is_polar": false, "nearest_neighbours_Å": {"Y–Te": 3.01, "La–Te": 3.14}, "neighbours": {"La1": "6 Te (2 at 3.14, 2 at 3.16 and 2 at 3.17 Å) [LaTe₆ octahedron]", "La2": "8 Te (6 at 3.21 to 3.43 and 2 at 3.94 to 4.18 Å) [1 more Te at 4.80 Å]", "Y": "6 Te (2 at 3.01, 2 at 3.03 and 2 at 3.06 Å) [YTe₆ octahedron]", "Te1": "1 Y at 3.06 Å and 3 La (1 at 3.17, 1 at 3.21 and 1 at 3.24 Å)", "Te2": "1 Y at 3.01 Å and 4 La (3 at 3.16 to 3.39 and 1 at 4.18 Å)", "Te3": "1 Y at 3.03 Å and 4 La (3 at 3.14 to 3.43 and 1 at 3.94 Å)"}, "lowest_mixture_of_other_formulas": [{"formula": "La2Te3", "space_group": "Pnma", "share_of_atoms": 0.75, "formation_energy_eV_per_atom": -1.885, "structure_is_by_analogy": true}, {"formula": "Y2Te3", "space_group": "Fddd", "share_of_atoms": 0.25, "formation_energy_eV_per_atom": -1.685, "structure_is_from": "the Materials Project"}], "energy_above_that_mixture_meV_per_atom": 68}, "structure": {"cell": {"a": 7.491, "b": 8.429, "c": 13.425, "beta": 122.39}, "sites": [["La", "2a", 0, 0, 0], ["La", "4e", 0.3047, 0.1149, 0.7552], ["Y", "2d", 0.5, 0, 0.5], ["Te", "4e", 0.0963, 0.0545, 0.2582], ["Te", "4e", 0.2446, 0.6731, 0.0783], ["Te", "4e", 0.4195, 0.1821, 0.075]], "relaxed_in": "r²SCAN+rVV10", "before_relaxation": {"source": "a calculated one from the Alexandria database", "space_group": "P2_1/c", "cell": {"a": 7.538, "b": 8.45, "c": 13.466, "beta": 122.05}, "sites": [["La", "2a", 0, 0, 0], ["La", "4e", 0.306, 0.1156, 0.7561], ["Y", "2d", 0.5, 0, 0.5], ["Te", "4e", 0.0964, 0.0544, 0.2586], ["Te", "4e", 0.2484, 0.6743, 0.0809], ["Te", "4e", 0.4182, 0.1818, 0.0754]]}}, "notes_on_the_results": {"notes": ["Through its 6 Te, La1 shares faces with 2 La, edges with 4 La, and corners with 2 La (La–Te–La 136°) and 6 Y. Through its 8 Te, La2 shares faces with 1 La and 1 Y, edges with 6 La and 2 Y, and corners with 7 La and 1 Y. Through its 6 Te, Y shares faces with 2 La, edges with 4 La, and corners with 8 La.", "The crystal lies 70 meV per atom above another structure of this formula, one built by analogy with a form of La₃LuSe₆, in space group Pnnm. That structure has a formation energy of −1.837 eV per atom and 33.6 Å³ per atom, and is listed with 40 atoms in its primitive cell. On its own mesh of k-points, that structure's gap is 0.3 eV in r²SCAN+rVV10 (a full calculation, which looks between those k-points, may find it up to 1 eV narrower, or closed).", "No moments survive from a start with parallel spins.", "The band gap is indirect, from Γ to the zone-boundary point k = (0.5, 0.5, −0.5). The least direct gap lies at Γ. Here k is in the reciprocal axes of the conventional cell.", "Its band edges weren't searched for again with spin–orbit coupling, so its gap with that may be too wide."], "on_the_method": {"known_error": "On compounds with a large volume per atom in our tests, it missed measured formation enthalpies by 0.06 eV per atom and volumes by 1.7% on average. Its competing phases and elements may have used any of our builds. Put on one zero, their energies agreed within 0.13 meV per atom in nine of ten, but about one magnetic run in fifty ended in another state."}}, "run_times": {"relaxation_and_ground_state": ["The learned potential PET-MAD, first guess at the structure, which DFT may not use (20 atoms): 17 s on 4 vCPUs (AMD EPYC).", "r²SCAN+rVV10 single point (20 atoms, 18 k-points, spin-polarised): 15 s on 16 vCPUs (AMD EPYC).", "r²SCAN+rVV10 single point (20 atoms, 12 k-points): 27 s on 4 vCPUs (Intel Xeon).", "r²SCAN+rVV10 relaxation, 2 runs (20 atoms): 15 s (60 k-points, 2 steps) and 16 s (18 k-points, 7 steps) on 16 vCPUs (AMD EPYC).", "r²SCAN+rVV10 single point with band energies, 2 runs (20 atoms, 18 k-points): 17 s (bands at 56 k-points) and 17 s (bands at 27 k-points) on 16 vCPUs (AMD EPYC).", "r²SCAN+rVV10+SOC single point with band energies (20 atoms, 12 k-points, bands at 11 k-points): 77 s on 16 vCPUs (AMD EPYC).", "Together these used 45 vCPU-minutes."]}}